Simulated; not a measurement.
{"reaction": "ZnCl(OiPr) → ZnHCl + Me2CO", "what": "β-Hydride elimination from OiPr in chloro(isopropoxo)zinc, in the gas", "ligands": {"OiPr": "isopropoxo"}, "about": "Each species is calculated as one uncharged molecule in vacuum, in its lowest form found, whatever its form in a real solid, liquid or vapour. Molecules are chosen to fill series, and some have never been made.", "series": ["β-Hydride elimination from X in ZnClX, in the gas", "β-Hydride elimination from OiPr in Zn(OiPr)Z, in the gas"], "method": {"program": "Our DFT code, in Gaussian basis sets, with all electrons and scalar relativity (X2C).", "structures": "Shapes, conformers and spins were searched with the learned potential OrbMol-v2. The lowest few of each spin were then relaxed in PBE0-D3(BJ), which also gave the harmonic vibrations. That used x2c-TZVPPall on C and H, and the energies' basis on other atoms.", "energies": "Single points on those structures, each with a search for lower electronic states, in x2c-TZVPPall (quadruple zeta from K on) with added diffuse functions, and with no counterpoise correction. Open shells are unrestricted, and so is a singlet where that lowers it. Each species has the spin that is lowest in ωB97M-V, which is the main method. ωB97M(2) is a double hybrid.", "CCSD(T)": "On restricted Hartree–Fock orbitals, in x2c-TZVPPall, plus MP2's change on going to x2c-QZVPPall with added diffuse functions. Hf to Hg instead have cc-pwCVTZ-PP and cc-pwCVQZ-PP, with core potentials. The valence is correlated, with any shells just under it, and the rest is frozen. It isn't extrapolated to a complete basis.", "ωB97M-V in PySCF": "A repeat in a second code, PySCF, on the same structures, in def2-TZVPPD, which has core potentials beyond Kr and otherwise no relativity.", "thermal_terms": "An ideal gas at 1 bar, of rigid rotors with PBE0-D3(BJ)'s unscaled harmonic vibrations. The entropy of modes under about 100 cm⁻¹ is damped by Grimme's formula. Only one conformer counts, so entropies and free energies of floppy molecules are rough. All the methods share these terms, and the spin–orbit shift.", "charges_and_bond_orders": "Intrinsic charges and spin populations come from our DFT code's own form of intrinsic atomic orbitals, and bond orders are Wiberg–Mayer indices in similar orbitals.", "spin_orbit_coupling": "Only degenerate radicals' first-order lowering is counted, from their PBE0 orbitals, or for a free atom from our DFT code's built-in PBE atom."}, "check_against_measurements": "This kind of step is unchecked, as the check had no such case. On 16 measured enthalpies of reductive elimination (of H2, CH4, SiH4 or a halogen, mostly from groups 13 and 14), ωB97M-V is off by a mean of 11 kJ/mol (3.7%), and passes the marks that were set beforehand.", "check_of_the_search": "Of 139 random reactions that were searched again, with 2.5 times the effort and other random starts, 0 of 263 species and 2 of 32 saddles came out over 4 kJ/mol lower. The largest fall in a barrier was 41 kJ/mol (13%). The reaction enthalpies moved by a mean of 0.1 kJ/mol (0.04%). That leaves out 1 whose repeat hadn't ended.", "products_less_reactants": {"enthalpy_at_298_K_kJ_per_mol": {"ωB97M-V": 64.1, "PBE0-D3(BJ)": 72.1, "r²SCAN-D4": 69.8, "ωB97M(2)": 72.5, "CCSD(T)": 82.5, "ωB97M-V in PySCF": 66.7}, "agreement": "The 6 values agree on its sign. They span 18 kJ/mol, or 29% of ωB97M-V's.", "its_parts_kJ_per_mol": {"ωB97M-V electronic energy": 81.1, "spin–orbit shift": 0.0, "PBE0-D3(BJ) zero-point energy": -20.0, "heating to 298 K": 3.0}, "PBE0-D3(BJ)_entropy_at_298_K_J_per_mol_K": 160, "ωB97M-V_Gibbs_energy_at_1_bar_kJ_per_mol": {"298 K": 16, "500 K": -17, "700 K": -51}, "D3(BJ)_dispersion's_part_of_PBE0's_value_kJ_per_mol": 8.9}, "barrier": {"path": "One step, in the reactant's spin, in which a hydrogen moves from the ligand's β carbon to the centre, through a four-membered ring. No other mechanism was searched, and one may be faster.", "search": "It's the lowest found in 16 tries with the learned potential OrbMol-v2, refined in PBE0-D3(BJ). Only the potential's own saddle, which lies close by, was followed downhill to both sides.", "check_against_measurements": "This reaction counts as unchecked, as the check had too few cases like it. A check on 9 measured activation energies (of β-hydride elimination from alkyls of B, Al and Ga, and of the decay of SiH4, Si2H6 and GeH4) missed its marks, as only 5 gave a saddle in PBE0. With ωB97M-V added for such saddles, 9 of the same cases give one, and ωB97M-V is off by a mean of 10 kJ/mol (6.3%), and most on Si2H6, whose saddle lies under its products. Its changes between like molecules are 83% off, and too few are clear for a verdict.", "from_the_separate_reactants_to_the_saddle_without_tunnelling": {"enthalpy_at_298_K_kJ_per_mol": {"ωB97M-V": 131.0, "PBE0-D3(BJ)": 128.5, "r²SCAN-D4": 120.3, "ωB97M(2)": 135.2, "CCSD(T)": 130.6, "ωB97M-V in PySCF": 125.2}, "agreement": "The 6 values agree on its sign. They span 15 kJ/mol, or 11% of ωB97M-V's.", "its_parts_kJ_per_mol": {"ωB97M-V electronic energy": 147.5, "spin–orbit shift": 0.0, "PBE0-D3(BJ) zero-point energy": -16.1, "heating to 298 K": -0.4}, "PBE0-D3(BJ)_entropy_at_298_K_J_per_mol_K": -6, "ωB97M-V_Gibbs_energy_at_1_bar_kJ_per_mol": {"298 K": 133, "500 K": 133, "700 K": 133}, "D3(BJ)_dispersion's_part_of_PBE0's_value_kJ_per_mol": -0.4}, "saddle_in_PBE0-D3(BJ)": {"imaginary_wavenumber_cm⁻¹": 647, "breaking": [{"bond": "C–H", "length_Å": 1.637, "order": 0.41}, {"bond": "Zn–O", "length_Å": 1.965, "order": 0.14}], "forming": [{"bond": "Zn–H", "length_Å": 1.651, "order": 0.21}], "moving_hydrogen's_intrinsic_charge_e": -0.36, "centre's_intrinsic_charge_e": 1.42, "atoms_Å": "Zn 0.000 0.000 0.000; Cl 0.297 -1.341 -1.576; C -0.497 0.926 3.054; C -0.758 1.350 1.634; C -0.700 2.832 1.380; O -1.599 0.650 0.940; H -0.422 -0.157 3.130; H -1.367 1.245 3.638; H 0.394 1.395 3.468; H 0.742 1.015 1.071; H 0.192 3.289 1.805; H -0.764 3.048 0.316; H -1.582 3.264 1.866"}}, "rates": {"method": "Transition-state theory for this one path, with no tunnelling or recrossing. It's capped where the step or its reverse would outrun the collisions of hard spheres 5 Å across. It's the forward rate alone, in the high-pressure limit, so a small molecule at a reactor's pressure can be far slower, and a surface far faster. The rates aren't checked against measurements, and an error of 10 kJ/mol changes one 8-fold at 300 °C. The methods share their entropies, whose error can be tenfold too, and isn't in the spread.", "200 °C": {"log10_of_the_rate_per_s": {"ωB97M-V": -1.7, "PBE0-D3(BJ)": -1.4, "r²SCAN-D4": -0.5, "ωB97M(2)": -2.2, "CCSD(T)": -1.7}, "spread_across_methods_in_powers_of_ten": 1.6, "in_ωB97M-V": {"set_by": "the saddle", "ΔH_kJ_per_mol": 131, "log10_of_the_prefactor_of_exp(−ΔH/RT)_per_s": 12.8}}, "300 °C": {"log10_of_the_rate_per_s": {"ωB97M-V": 0.9, "PBE0-D3(BJ)": 1.2, "r²SCAN-D4": 1.9, "ωB97M(2)": 0.6, "CCSD(T)": 1.0}, "spread_across_methods_in_powers_of_ten": 1.4, "in_ωB97M-V": {"set_by": "the saddle", "ΔH_kJ_per_mol": 131, "log10_of_the_prefactor_of_exp(−ΔH/RT)_per_s": 12.9}}, "400 °C": {"log10_of_the_rate_per_s": {"ωB97M-V": 2.8, "PBE0-D3(BJ)": 3.0, "r²SCAN-D4": 3.6, "ωB97M(2)": 2.5, "CCSD(T)": 2.8}, "spread_across_methods_in_powers_of_ten": 1.2, "in_ωB97M-V": {"set_by": "the saddle", "ΔH_kJ_per_mol": 131, "log10_of_the_prefactor_of_exp(−ΔH/RT)_per_s": 13.0}}}, "species": [{"species": "ZnCl(OiPr)", "name": "chloro(isopropoxo)zinc", "formula": "C3H7ClOZn", "spin": "singlet", "starts_relaxed": {"by the learned potential": 32, "by DFT, until clearly higher": 2}, "in_PBE0-D3(BJ)": {"bonds_to_the_centre": [{"ligand": "Cl", "count": 1, "distances_Å": {"Zn–Cl": 2.068}, "bond_order": 0.51, "relaxed_force_constant_N_per_m": 266, "ligand's_intrinsic_charge_e": -0.67}, {"ligand": "OiPr", "count": 1, "distances_Å": {"Zn–O": 1.759}, "bond_order": 0.48, "relaxed_force_constant_N_per_m": 353, "ligand's_intrinsic_charge_e": -0.69}], "angles_degrees": {"Cl–Zn–O": [175]}, "centre's_charge_e": {"intrinsic": 1.37, "Bader": 1.16}, "dipole_moment_D": 2.02, "highest_filled_level_eV": -7.74, "orbital_gap_eV": 6.62, "zero_point_energy_kJ_per_mol": 259.7, "entropy_at_298_K_J_per_mol_K": 380, "strongest_harmonic_infrared_bands_[cm⁻¹,km/mol]": [[637, 52], [1009, 67], [1195, 105], [3024, 52], [3104, 70]], "atoms_Å": "Zn 0.000 0.000 0.000; Cl -0.048 2.062 -0.145; C 1.245 -2.243 2.016; C 0.961 -2.545 0.557; C 2.204 -2.399 -0.300; O -0.097 -1.755 0.066; H 0.336 -2.336 2.610; H 2.000 -2.917 2.426; H 1.625 -1.219 2.125; H 0.609 -3.582 0.482; H 2.995 -3.080 0.021; H 1.973 -2.603 -1.346; H 2.598 -1.378 -0.226"}}, {"species": "ZnHCl", "name": "chlorohydridozinc", "formula": "HClZn", "spin": "singlet", "starts_relaxed": {"by the learned potential": 8, "by DFT, until clearly higher": 3}, "in_PBE0-D3(BJ)": {"bonds_to_the_centre": [{"ligand": "H", "count": 1, "distances_Å": {"Zn–H": 1.502}, "bond_order": 0.66, "relaxed_force_constant_N_per_m": 242, "ligand's_intrinsic_charge_e": -0.43}, {"ligand": "Cl", "count": 1, "distances_Å": {"Zn–Cl": 2.084}, "bond_order": 0.4, "relaxed_force_constant_N_per_m": 253, "ligand's_intrinsic_charge_e": -0.72}], "angles_degrees": {"Cl–Zn–H": [180]}, "centre's_charge_e": {"intrinsic": 1.16, "Bader": 0.89}, "dipole_moment_D": 1.76, "highest_filled_level_eV": -8.93, "orbital_gap_eV": 8.27, "zero_point_energy_kJ_per_mol": 20.2, "entropy_at_298_K_J_per_mol_K": 244, "strongest_harmonic_infrared_bands_[cm⁻¹,km/mol]": [[431, 35], [457, 128], [2034, 70]], "atoms_Å": "Zn 0.000 0.000 0.000; H 1.409 -0.118 0.508; Cl -1.954 0.163 -0.706"}}, {"species": "Me2CO", "name": "acetone", "formula": "C3H6O", "smiles": "CC(C)=O", "spin": "singlet"}], "run_times": ["search over shapes, conformers and spins, with the learned potential OrbMol-v2, 3 runs (3 to 13 atoms): 12 to 53 s each on 4 vCPUs (AMD EPYC, Intel Xeon).", "PBE0-D3(BJ) relaxations and vibrations, in our DFT code, 3 runs (3 to 13 atoms): 15 to 195 s each on 4 vCPUs (AMD EPYC).", "single points in four functionals, with PBE0's charges and bond orders, in our DFT code, 4 runs (3 to 13 atoms): 26 to 129 s each on 4 vCPUs (AMD EPYC).", "CCSD(T) in a triple-zeta basis, and MP2 in a quadruple-zeta one, in our DFT code, 2 runs (13 atoms): 121 to 132 s each on 16 vCPUs (AMD EPYC).", "CCSD(T) in a triple-zeta basis, and MP2 in a quadruple-zeta one, in our DFT code (3 atoms): 8 s on 4 vCPUs (AMD EPYC).", "CCSD(T) in a triple-zeta basis, and MP2 in a quadruple-zeta one, in our DFT code (10 atoms): 11 s on 8 vCPUs (AMD EPYC).", "search for the saddle point, with the learned potential OrbMol-v2 (13 atoms): 124 s on 4 vCPUs (AMD EPYC).", "PBE0-D3(BJ) saddle search and vibrations, in our DFT code (13 atoms): 130 s on 4 vCPUs (AMD EPYC)."]}